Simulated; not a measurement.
{"series": "The Ir vacancy on Ir (fcc)", "what_changes": "the face", "about": "These values are gathered from the members' own records, and the series may have further members that aren't given here. A pair of members is compared in the methods that have both. The methods disagree on it if two put it in opposite orders, each by more than any stated margin, and it's otherwise too close to tell if one is within that margin. Signs are counted likewise. A percentage is null where the mean size is within the margin. Agreement between methods doesn't show that they're right.", "quantities": [{"quantity": "its migration barrier in the easiest direction, in eV", "methods_and_checks": ["Plane-wave DFT, on the structures of each member's meta-GGA, which began from a learned potential's search. PBEsol and RPBE are single points. A migration barrier is the highest saddle of the lowest route found on which the defect advances without end, over the lowest form that has the same atoms, which needn't lie on that route. The faces are bare and relaxed, and are ideal cuts unless a note says otherwise. A plane's energy here is the mean of an ideal cut's two sides, so a single face of another plane can be lower. This method missed its lab check. The main method differed from 11 measured barriers of a metal's own adatom, on faces of Al, Cu, Ir, Rh and W, by 22% on average (9 too high), and gave no value for 1 more. Our limit for passing is 20%. Vacancies, formation energies and compounds' faces are unchecked."], "members": [{"member": "(100)", "note": "Its cell has 175 sites.", "r²SCAN": 1.33, "PBEsol": 1.49, "RPBE": 1.27}, {"member": "(110)"}, {"member": "(111)", "note": "Its cell has 150 sites.", "r²SCAN": 2.05, "PBEsol": 2.16, "RPBE": 1.89}, {"member": "(210)"}, {"member": "(311)", "note": "Its cell has 165 sites.", "r²SCAN": 1.6, "PBEsol": 1.7, "RPBE": 1.49}, {"member": "(331)", "note": "Its cell has 180 sites.", "r²SCAN": 1.77, "PBEsol": 2.01, "RPBE": 1.71}]}, {"quantity": "its activation energy in the easiest direction, with its effective formation from the bulk at the exact composition, in eV", "methods_and_checks": ["Plane-wave DFT, on the structures of each member's meta-GGA, which began from a learned potential's search. PBEsol and RPBE are single points. A migration barrier is the highest saddle of the lowest route found on which the defect advances without end, over the lowest form that has the same atoms, which needn't lie on that route. The faces are bare and relaxed, and are ideal cuts unless a note says otherwise. A plane's energy here is the mean of an ideal cut's two sides, so a single face of another plane can be lower. This method missed its lab check. The main method differed from 11 measured barriers of a metal's own adatom, on faces of Al, Cu, Ir, Rh and W, by 22% on average (9 too high), and gave no value for 1 more. Our limit for passing is 20%. Vacancies, formation energies and compounds' faces are unchecked."], "members": [{"member": "(100)", "note": "Its cell has 175 sites.", "r²SCAN": 2.02, "PBEsol": 2.36, "RPBE": 1.9}, {"member": "(110)"}, {"member": "(111)", "note": "Its cell has 150 sites.", "r²SCAN": 3.86, "PBEsol": 4.11, "RPBE": 3.54}, {"member": "(311)", "note": "Its cell has 165 sites.", "r²SCAN": 2.21, "PBEsol": 2.35, "RPBE": 2.03}, {"member": "(331)", "note": "Its cell has 180 sites.", "r²SCAN": 2.57, "PBEsol": 2.85, "RPBE": 2.44}]}]}